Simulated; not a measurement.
{"formula": "Na3LiTe2", "space_group": "P-4m2", "property": "refractive index and optical absorption", "method": {"name": "r²SCAN+rVV10 by independent particles, moved to HSE06's gap, without excitons, local fields, phonons or spin–orbit coupling", "program": "dft", "known_error": "In our tests on 54 crystals with direct gaps over 1.2 eV, it missed the refractive index measured below the gap by 3% on average, while Abbe numbers were about a quarter too high, and absorption near the edge was often only half the measured."}, "notes": ["The onsets share the error of HSE06's gap. In our tests on 150 semiconductors to which it gave 1 to 4 eV, HSE06 missed the measured gap by 0.3 eV on average, and was up to about 1 eV too narrow in ionic ones.", "The remaining notes are on the crystal's structure and ground state.", "The gap in r²SCAN+rVV10 is typically 20 to 30% too narrow, by our tests.", "With spin–orbit coupling a gap in r²SCAN+rVV10 is usually too narrow, so it needn't be nearer the real one than the gap without."], "caution": "Some of these results are doubtful; see the notes after them.", "structure": {"cell": {"a": 5.006, "c": 7.081}, "sites": [["Na", "1a", 0, 0, 0], ["Na", "1b", 0.5, 0.5, 0], ["Na", "1c", 0.5, 0.5, 0.5], ["Li", "1d", 0, 0, 0.5], ["Te", "2g", 0, 0.5, 0.2623]], "relaxed_in": "r²SCAN+rVV10", "starting_structure": "a calculated one from the Open Quantum Materials Database"}, "values": {"refractive_index_at_long_wavelengths": 2.06, "electronic_permittivity": 4.26, "refractive_index_at_589_nm": 2.19, "birefringence_at_long_wavelengths": 0.0, "birefringence_at_589_nm": 0.0, "abbe_number": 11, "onset_of_direct_absorption_at_1_per_μm_eV": 3.12, "onset_above_band_gap_eV": 0.02, "onset_of_direct_absorption_at_10_per_μm_eV": 4.0, "direct_absorption_at_589_nm_per_μm": 0, "efficiency_of_an_ideal_solar_cell_0.5_μm_thick_by_direct_absorption_percent": 3.2}, "ground_state": {"method": "r²SCAN+rVV10", "program": "dft", "energy_above_hull_meV_per_atom": 40, "magnetic_order": "none"}, "notes_on_the_results": {"notes": ["Every transition is moved up by 0.28 eV, which makes the least direct gap 3.10 eV, as in HSE06. That is also its band gap.", "The transition across r²SCAN+rVV10's least direct gap, at Γ, is allowed: its Kane energy 2|p|²/m is 9.06 eV, as a mean over polarisations (9.0 across c and 9.2 along c). That is summed over the 3 transitions within about 0.03 eV of the lowest.", "Up to 10 eV, the mean ε₂, smoothed by 0.1 eV, has peaks of 9.4 at 5.0 eV and 10 at 6.2 eV.", "Sunlight (AM1.5G) offers 1.3 mA/cm² above the band gap of 3.10 eV, of which a film 500 nm thick on a mirror, with no reflection at its front, absorbs 1.3. With only the radiative loss of a perfect absorber with that gap, a film's efficiency would be 3.2%.", "Spin–orbit coupling, which is left out, narrows the least direct gap by 0.26 eV, and may move the onsets by as much."]}, "run_times": {"this_property": ["HSE06 single point (6 atoms, 64 k-points): 8 s on 16 vCPUs (Intel Xeon).", "r²SCAN+rVV10 single point with independent-particle optics (6 atoms, 96 k-points, 48-point k-mesh for the optics, 63 bands, k·p interpolation between the k-points): 38 s on 4 vCPUs (Intel Xeon).", "r²SCAN+rVV10 single point with independent-particle optics (6 atoms, 96 k-points, 1 k-point for the optics, 14 empty bands): 17 s on 4 vCPUs (Intel Xeon).", "Together these used 5.8 vCPU-minutes."]}}